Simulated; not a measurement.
{"formula": "Zr2CoRh", "space_group": "P2_1/m", "property": "orbital make-up of the electronic states", "method": {"name": "r²SCAN, with Löwdin's projections of the states", "program": "our DFT code", "known_error": "In our tests on 61 crystals, our DFT code and VASP agreed within 0.05 eV on a centre and 1 point on a share nine times in ten, but another choice of orbitals often changes a share by 10 to 60% of itself, and typically moves a centre by 0.1 eV, or by 0.3 for an early metal's d and 0.7 for a metal's p."}, "notes": ["Our DFT code projects the states on free atoms' orbitals, made orthogonal by Löwdin's method, and our own script averages over energy, so counts and shares are approximate.", "A shell's centre is the mean energy of the middle 80% of its filled states, over all its element's atoms, and its marks are the means around their 10% and 90% points. Its count includes its share of the bonds, so a formally empty shell has one too.", "Energies are from the Fermi level, and states are counted down to −12 eV, or −17 for Zr 4d. A shell may have gaps between its marks, so its centre is a mean and needn't be a level. Weight in a distant band can pull a mark far out, and the centre too.", "Densities of states are of both spins, and are converged to about 5%, except beside narrow peaks and in dips. Those at the Fermi level are averaged over about 0.1 eV, so beside a steep edge they take in its tail.", "The rest of the states lies in shells that aren't named, such as most elements' outer s, or in no orbital, as between the atoms. Most metals' empty p shells aren't projected on, so their neighbours' counts and shares take in part of that weight.", "The remaining notes are on the crystal's structure and ground state.", "r²SCAN puts the magnetic metals Cr, Fe and Co too low in energy beside many of their compounds, so one that has been made can seem unstable, most of all where that element is among its competing phases.", "r²SCAN can give a metal moments that are too large, or that the real one lacks, and can choose the wrong order."], "values": {"filled_shells": {"Zr 4d": {"electrons_per_atom": 3.0, "centre_eV": -2.35, "lower_mark_eV": -4.2, "upper_mark_eV": -0.5}, "Co 3d": {"electrons_per_atom": 7.9, "centre_eV": -1.83, "lower_mark_eV": -3.1, "upper_mark_eV": -0.8}, "Rh 4d": {"electrons_per_atom": 8.4, "centre_eV": -2.94, "lower_mark_eV": -4.2, "upper_mark_eV": -1.4}}, "states_at_the_fermi_level_per_eV_per_atom": 0.5, "mean_states_per_eV_per_atom_in_ranges_from_the_fermi_level": {"−1.5 to 0 eV": 1.06, "−0.3 to 0 eV": 0.66, "0 to 0.3 eV": 0.53, "0 to 1.5 eV": 0.76}, "shares_at_the_fermi_level_percent": {"Zr 4d": 52, "Co 3d": 20, "Rh 4d": 8, "the rest": 20}, "states_at_the_fermi_level_per_eV_per_atom_of_its_element": {"Zr 4d": 0.52, "Co 3d": 0.41, "Rh 4d": 0.17}}, "structure": {"cell": {"a": 5.223, "b": 4.331, "c": 6.076, "beta": 91.88}, "sites": [["Zr", "2e", 0.1397, 0.25, 0.31], ["Zr", "2e", 0.3547, 0.25, 0.8333], ["Co", "2e", 0.8364, 0.25, 0.9552], ["Rh", "2e", 0.671, 0.25, 0.4533]], "relaxed_in": "r²SCAN", "starting_structure": "a calculated one from the Open Quantum Materials Database"}, "ground_state": {"method": "r²SCAN", "program": "our DFT code", "energy_above_hull_meV_per_atom": 69, "magnetic_order": "antiferromagnetic"}, "notes_on_the_results": {"notes": ["Within 1.5 eV of the Fermi level the density of states, per eV and atom and averaged over about 0.1 eV, is highest (1.75) at the lower end of that range. Within 1.5 eV of the Fermi level it is lowest (0.48) at +0.05 eV."]}, "run_times": {"this_property": ["Our DFT code, r²SCAN single point with density of states, 2 runs (16 atoms, 192 k-points, 1,155-point k-mesh for the density of states, spin-polarised): 2.1 to 2.3 min each on 16 vCPUs (AMD EPYC)."]}}